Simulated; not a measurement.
{"formula": "Ca2Tc3O8", "space_group": "C2/m", "property": "electric field gradients and quadrupole couplings", "method": {"name": "r²SCAN", "program": "dft", "known_error": "In our tests on 74 crystals, none a known magnet or with a U, 83 quadrupole couplings lay typically 10% from the measured ones, but small ones can be far off, and in four salts with nearly degenerate d orbitals Fe's Mössbauer splittings were mostly 1.6 to 3 times too large."}, "notes": ["The gradients are for atoms at rest. Vzz is the tensor's principal value of largest size. A coupling is the size of eQVzz/h, for the isotope's tabulated quadrupole moment Q (Stone, IAEA, INDC(NDS)-0833, 2021). A site's number counts its element's sites in the structure's order.", "The gradients are those of the magnetic state, whose order, uneven filling of the orbitals or slight distortion can give a site a gradient or an asymmetry that the structure's symmetry forbids. Where it makes a site's atoms differ, the largest is given. An NQR line leaves out the hyperfine field of that order, which would split it.", "The remaining notes are on the crystal's structure and ground state.", "r²SCAN can choose the wrong magnetic order, or give one to a crystal that really has none."], "caution": "Some of these results are doubtful; see the notes after them.", "structure": {"cell": {"a": 11.542, "b": 5.802, "c": 5.261, "beta": 111.24}, "sites": [["Ca", "4i", 0.2658, 0, 0.8247], ["Tc", "2a", 0, 0, 0], ["Tc", "4h", 0, 0.285, 0.5], ["O", "4i", 0.0935, 0, 0.4107], ["O", "4i", 0.3788, 0, 0.5481], ["O", "8j", 0.1048, 0.2332, 0.8948]], "relaxed_in": "r²SCAN", "starting_structure": "a guess, made by putting other elements into another crystal's structure, and relaxing or resizing it with learned potentials"}, "values": {"sites": {"Ca": {"Vzz_1e21_V_per_m2": -3.58, "asymmetry": 0.55, "isotope": "43Ca", "quadrupole_coupling_size_MHz": 3.53, "highest_NQR_line_MHz": 0.732}, "Tc1": {"Vzz_1e21_V_per_m2": -7.09, "asymmetry": 0.99, "isotope": "99Tc", "quadrupole_coupling_size_MHz": 22.1, "highest_NQR_line_MHz": 3.37}, "Tc2": {"Vzz_1e21_V_per_m2": -4.67, "asymmetry": 0.35, "isotope": "99Tc", "quadrupole_coupling_size_MHz": 14.6, "highest_NQR_line_MHz": 2.4}, "O1": {"Vzz_1e21_V_per_m2": -3.51, "asymmetry": 0.38, "Vzz_axis": "at 67° to its shortest bond (to Tc)", "isotope": "17O", "quadrupole_coupling_size_MHz": 2.17, "highest_NQR_line_MHz": 0.634}, "O2": {"Vzz_1e21_V_per_m2": -7.31, "asymmetry": 0.55, "Vzz_axis": "at 89° to its shortest bond (to Tc)", "isotope": "17O", "quadrupole_coupling_size_MHz": 4.52, "highest_NQR_line_MHz": 1.29}, "O3": {"Vzz_1e21_V_per_m2": -5.0, "asymmetry": 0.76, "Vzz_axis": "at 88° to its shortest bond (to Tc)", "isotope": "17O", "quadrupole_coupling_size_MHz": 3.09, "highest_NQR_line_MHz": 0.851}}}, "ground_state": {"method": "r²SCAN", "program": "dft", "energy_above_hull_meV_per_atom": 29, "magnetic_order": "antiferromagnetic"}, "notes_on_the_results": {"notes": ["By Löwdin's projections, O1's p orbital along the axis of Vzz holds 1.71 electrons, and the two across it 1.64 each on average; O2's p orbital along the axis of Vzz holds 1.76 electrons, and the two across it 1.56 each on average; O3's p orbital along the axis of Vzz holds 1.75 electrons, and the two across it 1.62 each on average. These counts move charge from anions to cations, so they compare only between sites with like neighbours, and to about 0.03 electron. In our tests an imbalance of under 0.2 electron followed the gradient poorly.", "Where the asymmetry is near 1, Vzz's sign and axis say little.", "The remaining notes are on the crystal's structure and ground state.", "Without a U, the gap in r²SCAN of a compound with moments on an open d shell can be several times too narrow."]}, "run_times": {"this_property": ["r²SCAN single point with electric field gradients (26 atoms, 126 k-points, spin-polarised): 27 s on 16 vCPUs (AMD EPYC).", "r²SCAN single point (26 atoms, 126 k-points, spin-polarised): 2.1 min on 16 vCPUs (Intel Xeon).", "Together these used 41 vCPU-minutes."]}}